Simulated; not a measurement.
{"material": "amorphous Al₇₈Ge₁₇Si₅ oxide", "family": "silicate glasses and oxynitrides", "design": {"base": "Al", "second": "Si", "second_percent": 5, "third": "Ge", "third_percent": 17, "fourth": null, "fourth_percent": 0, "nitrogen": 0}, "nominal_atomic_percent": {"Al": 29.89, "Ge": 6.51, "O": 61.69, "Si": 1.92}, "method": "One cell of this glass, which learned potentials quenched from the melt and DFT then relaxed. One cell's values scatter about the glass's. Springs kept the hot anions from pairing. So fast a quench leaves more disorder than a real glass has, and the composition may really crystallise or unmix. VASP then calculated the cells in r²SCAN+rVV10 at one k-point, without spin. A cell counts as relaxed if no force is over 0.15 eV/Å. A learned potential proposes how the ions follow a strain or a field, and directions in which it slides are pinned. That can leave one cell's modulus a fifth too high. The moduli are Voigt's averages, an upper bound. Neighbours are counted within 1.32 times the cation's usual distance to its three nearest anions, and their means are over the cations. The mean bond length averages each kind of bond's median. The formation energy is from the elements' crystals and molecules, whose runs had their own cutoff and k-meshes, with no correction. The electrons' responses are plain r²SCAN's. The spectrum is of independent electrons on a finer mesh, with the empty bands raised by HSE06's shift. Tauc's line is fitted where α is 30,000 to 200,000 per cm, and no gap is given where it ends well below the cells' lowest transitions. The index is at 633 nm, from ε∞ in a finite field, with that spectrum's dispersion.", "check_against_measurements": {"summary": "Against measurements on dense films and bulk glasses of oxides and oxynitrides, this method's mean error, and its root-mean-square error in a change, were: density 1% low and 5% (45 cases); Young's modulus 18% low and 21% (29 cases); index 1% high and 3% (34 cases); dielectric constant κ 3% low and 37% (76 cases); Tauc gap 13% low and 23% (31 cases, and 1 with no value). Over amorphous materials of all sorts, they were 1% high and 2% for 50 bond lengths, and 1% high and 13% for 53 coordination numbers. No formation energy or thermal conductivity was compared.", "properties": {"density": {"bar": "met", "least_change_taken_as_resolved": "12%"}, "Young's modulus": {"bar": "missed, with an error in a change of 21% (23% among films), against a bar of 11% and 64% for predicting no change", "least_change_taken_as_resolved": "26%"}, "refractive index": {"bar": "missed, with an error in a change of 4.1% among films, against a bar of 3.5% and 19% for predicting no change", "least_change_taken_as_resolved": "7%"}, "dielectric constant κ": {"bar": "missed, with an error in a change of 37% (45% among films), against a bar of 15% and 90% for predicting no change", "least_change_taken_as_resolved": "57%"}, "Tauc gap": {"bar": "missed, with an error in a change of 23%, against a bar of 9% and 39% for predicting no change", "least_change_taken_as_resolved": "26%"}, "mean bond length": {"bar": "missed, with an error in a change of 2.7% among films, against a bar of 2% and 22% for predicting no change", "least_change_taken_as_resolved": "4%"}, "mean coordination number": {"bar": "missed, with an error in a change of 13% (15% among films), against a bar of 10% and 69% for predicting no change", "least_change_taken_as_resolved": "17%"}}}, "atoms_in_the_cell": {"Al": 30, "Ge": 7, "O": 63, "Si": 2}, "density_g_per_cm3": 3.64, "youngs_modulus_gpa": 170.046, "mean_coordination": 4.692, "mean_bond_length_angstrom": 1.819, "formation_energy_ev_per_atom": -2.905, "bulk_modulus_gpa": 126.465, "shear_modulus_gpa": 66.638, "failures": [], "structure_from_the_learned_potential": {"cubic_cell_side_angstrom": 10.287, "positions_angstrom": {"Al": [[2.741, 3.396, 0.616], [10.056, 7.862, 4.36], [8.648, 6.872, 10.249], [6.142, 0.269, 0.943], [6.182, 4.518, 7.462], [6.4, 8.834, 8.781], [6.611, 5.213, 4.996], [1.366, 2.468, 2.986], [8.587, 6.765, 7.094], [2.373, 8.3, 2.718], [9.002, 9.972, 10.268], [3.054, 8.796, 8.25], [7.895, 9.101, 2.893], [4.585, 2.686, 5.549], [3.794, 7.057, 5.155], [8.296, 5.684, 2.9], [4.472, 10.189, 6.306], [9.554, 3.789, 5.247], [5.631, 4.912, 1.741], [4.687, 9.569, 3.378], [1.389, 7.137, 6.953], [10.264, 2.028, 9.288], [3.34, 6.473, 0.542], [7.482, 1.694, 9.028], [2.878, 1.369, 8.041], [0.969, 7.952, 9.974], [1.928, 10.073, 5.123], [6.215, 7.71, 1.04], [9.702, 0.677, 3.909], [3.047, 4.434, 8.401]], "Ge": [[0.76, 5.612, 1.925], [5.623, 3.459, 9.901], [2.391, 4.184, 5.136], [2.224, 0.117, 0.78], [0.08, 4.809, 8.367], [10.041, 1.215, 6.704], [6.703, 8.143, 5.531]], "O": [[9.137, 6.057, 8.635], [3.652, 0.093, 4.679], [0.274, 0.566, 10.173], [2.896, 7.726, 9.759], [1.489, 8.471, 4.322], [4.494, 3.632, 1.128], [2.541, 5.862, 4.896], [5.435, 4.227, 5.902], [1.589, 5.583, 7.865], [0.44, 3.679, 9.602], [1.604, 4.038, 1.983], [7.591, 10.205, 9.068], [3.879, 7.961, 3.691], [1.094, 1.765, 7.74], [4.916, 9.153, 7.781], [1.224, 0.996, 3.987], [3.379, 9.683, 2.027], [6.032, 2.103, 4.778], [8.987, 1.669, 8.028], [2.209, 1.803, 1.41], [4.428, 1.583, 6.96], [1.175, 8.32, 8.224], [8.028, 7.744, 4.411], [2.949, 3.713, 6.728], [10.076, 7.075, 6.088], [5.541, 9.145, 0.129], [9.858, 2.047, 2.538], [9.145, 4.461, 1.827], [0.837, 3.721, 4.429], [5.8, 9.555, 5.196], [10.061, 6.38, 3.22], [0.079, 10.046, 5.832], [5.558, 0.785, 2.568], [6.77, 4.476, 0.466], [1.283, 8.931, 1.216], [8.344, 4.773, 4.508], [4.956, 6.45, 1.183], [5.977, 1.683, 10.127], [2.673, 10.13, 6.898], [0.221, 6.335, 0.399], [6.772, 3.161, 8.373], [3.087, 2.766, 9.195], [7.913, 6.974, 1.642], [7.001, 7.356, 9.641], [7.875, 10.076, 1.327], [3.365, 3.045, 4.24], [2.751, 5.02, 10.103], [6.172, 8.642, 2.626], [4.857, 4.674, 8.638], [7.849, 0.437, 3.848], [7.494, 8.201, 7.117], [5.581, 6.775, 5.36], [9.633, 9.239, 3.263], [9.325, 2.026, 5.298], [2.895, 0.093, 9.407], [7.34, 2.634, 2.468], [2.282, 6.624, 2.006], [6.441, 5.305, 3.21], [3.091, 7.588, 6.697], [8.646, 2.279, 0.124], [9.49, 8.378, 9.925], [9.802, 4.121, 6.906], [7.353, 5.573, 6.709]], "Si": [[8.733, 2.883, 1.665], [6.695, 1.533, 3.489]]}}, "structure_relaxed_by_dft": {"cubic_cell_side_angstrom": 10.281, "positions_angstrom": {"Al": [[2.741, 3.391, 0.625], [10.047, 7.857, 4.358], [8.642, 6.866, 10.244], [6.128, 0.262, 0.947], [6.167, 4.528, 7.453], [6.397, 8.832, 8.768], [6.603, 5.214, 4.986], [1.375, 2.463, 2.991], [8.579, 6.764, 7.094], [2.376, 8.29, 2.717], [8.994, 9.968, 10.256], [3.056, 8.795, 8.249], [7.892, 9.091, 2.885], [4.578, 2.687, 5.55], [3.79, 7.051, 5.15], [8.295, 5.686, 2.905], [4.468, 10.179, 6.296], [9.542, 3.786, 5.251], [5.637, 4.903, 1.732], [4.688, 9.562, 3.378], [1.387, 7.146, 6.952], [10.26, 2.029, 9.286], [3.337, 6.465, 0.542], [7.474, 1.702, 9.021], [2.886, 1.37, 8.036], [0.964, 7.946, 9.97], [1.924, 10.062, 5.126], [6.209, 7.703, 1.031], [9.696, 0.676, 3.915], [3.043, 4.436, 8.398]], "Ge": [[0.75, 5.597, 1.925], [5.598, 3.454, 9.886], [2.379, 4.18, 5.136], [2.224, 0.113, 0.779], [0.087, 4.811, 8.373], [10.034, 1.216, 6.705], [6.699, 8.14, 5.527]], "O": [[9.123, 6.053, 8.633], [3.646, 0.092, 4.674], [0.279, 0.565, 10.175], [2.899, 7.719, 9.749], [1.489, 8.46, 4.323], [4.491, 3.628, 1.139], [2.557, 5.85, 4.866], [5.425, 4.228, 5.891], [1.597, 5.591, 7.859], [0.456, 3.674, 9.605], [1.609, 4.03, 1.99], [7.588, 10.202, 9.056], [3.881, 7.957, 3.687], [1.102, 1.758, 7.747], [4.914, 9.145, 7.769], [1.226, 0.998, 3.997], [3.383, 9.675, 2.022], [6.026, 2.098, 4.785], [8.983, 1.678, 8.028], [2.21, 1.802, 1.414], [4.422, 1.578, 6.955], [1.175, 8.327, 8.224], [8.024, 7.74, 4.398], [2.938, 3.703, 6.729], [10.068, 7.078, 6.088], [5.537, 9.138, 0.119], [9.858, 2.039, 2.535], [9.152, 4.464, 1.83], [0.826, 3.717, 4.423], [5.793, 9.551, 5.183], [10.051, 6.379, 3.226], [0.068, 10.036, 5.821], [5.55, 0.786, 2.569], [6.771, 4.469, 0.452], [1.283, 8.914, 1.22], [8.335, 4.771, 4.508], [4.956, 6.438, 1.172], [5.979, 1.681, 10.134], [2.667, 10.12, 6.893], [0.215, 6.329, 0.396], [6.745, 3.155, 8.353], [3.113, 2.763, 9.194], [7.907, 6.971, 1.642], [6.999, 7.354, 9.631], [7.864, 10.067, 1.32], [3.356, 3.033, 4.236], [2.744, 5.011, 10.101], [6.168, 8.64, 2.615], [4.846, 4.707, 8.624], [7.845, 0.434, 3.842], [7.487, 8.201, 7.117], [5.574, 6.77, 5.353], [9.63, 9.233, 3.26], [9.311, 2.023, 5.293], [2.904, 0.093, 9.396], [7.337, 2.638, 2.472], [2.276, 6.618, 2.001], [6.441, 5.305, 3.202], [3.092, 7.578, 6.693], [8.644, 2.283, 0.123], [9.482, 8.374, 9.919], [9.812, 4.121, 6.904], [7.347, 5.575, 6.701]], "Si": [[8.732, 2.881, 1.666], [6.689, 1.534, 3.49]]}}, "run_times": ["melt and quench on the learned potential PET-MAD-S 1.6 (with VASP's single points, to correct its pressure), 6 runs (99 to 102 atoms): 3,436 to 5,809 s each on 4 vCPUs (AMD EPYC, Intel Xeon).", "r²SCAN+rVV10 relaxation in VASP, 6 runs (99 to 102 atoms): 284 to 745 s each on 16 vCPUs (AMD EPYC, Intel Xeon).", "r²SCAN response to a field in VASP, 4 runs (99 to 102 atoms): 1,011 to 1,279 s each on 16 vCPUs (AMD EPYC).", "r²SCAN+rVV10 force constants in VASP, 4 runs (99 to 102 atoms): 869 to 1,189 s each on 16 vCPUs (AMD EPYC).", "r²SCAN+rVV10 elastic constants in VASP, 6 runs (99 to 102 atoms): 962 to 1,633 s each on 16 vCPUs (AMD EPYC, Intel Xeon).", "HSE06 levels in VASP, 4 runs (99 to 102 atoms): 82 to 211 s each on 16 vCPUs (AMD EPYC, Intel Xeon).", "r²SCAN optical spectrum in VASP, 4 runs (99 to 102 atoms): 275 to 552 s each on 16 vCPUs (AMD EPYC, Intel Xeon)."]}